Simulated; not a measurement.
{"formula": "LaAlSi2", "space_group": "Pnma", "property": "relaxed structure and formation energy", "method": {"name": "r²SCAN", "program": "dft", "known_error": "On alloys and other crystals with few anions or none in our tests, it missed measured formation enthalpies by 0.05 eV per atom and volumes by 1.5% on average. Its competing phases and elements may have used any of our builds. Put on one zero, their energies agreed within 0.13 meV per atom in nine of ten, but about one magnetic run in fifty ended in another state."}, "notes": ["The hull is built from a list of measured and predicted phases of these elements, in the same method. Most of those were relaxed by a learned potential and then loosely by DFT, which in a few left the potential's cell as it was.", "The states at the Fermi level are averaged over about 0.1 eV.", "A label such as La1 counts that element's sites, in the structure's order.", "The formation energy is relative to double hcp La, fcc Al and diamond Si."], "values": {"formation_energy_eV_per_atom": -0.483, "energy_above_hull_meV_per_atom": 80, "cohesive_energy_eV_per_atom": 4.7, "band_gap_eV": 0.0, "states_at_fermi_level_per_eV_per_atom": 0.43, "unenhanced_sommerfeld_coefficient_mJ_per_K2_per_mol_of_atoms": 1.01, "density_g_per_cm3": 4.52, "volume_Å3_per_atom": 20.38, "magnetic_order": "none", "dimensions_of_bonding": 3, "is_polar": false, "nearest_neighbours_Å": {"Si–Si": 2.38, "Al–Si": 2.54, "La–Si": 3.1}, "neighbours": {"La1": "9 Si at 3.10 to 3.29 Å and 5 Al (3 at 3.48, 1 at 3.54 and 1 at 3.65 Å)", "La2": "10 Si at 3.16 to 3.40 Å and 4 Al (1 at 3.31, 2 at 3.47 and 1 at 3.51 Å)", "Al1": "4 Si (1 at 2.54 and 3 at 2.57 Å), 4 Al (2 at 2.95 and 2 at 3.03 Å) and 4 La (3 at 3.48 and 1 at 3.51 Å)", "Al2": "5 Si (1 at 2.56, 2 at 2.60 and 2 at 2.67 Å), 2 Al at 3.03 Å and 5 La at 3.31 to 3.65 Å", "Si1": "3 Si at 2.38 Å and 6 La (2 at 3.19, 2 at 3.21 and 2 at 3.29 Å)", "Si2": "2 Si at 2.38 and 2.39 Å, 3 Al (1 at 2.54 and 2 at 2.67 Å) and 4 La (2 at 3.10 and 2 at 3.24 Å)", "Si3": "2 Si at 2.39 and 2.65 Å, 2 Al at 2.60 Å and 5 La (2 at 3.12, 1 at 3.16 and 2 at 3.40 Å)", "Si4": "4 Al (1 at 2.56 and 3 at 2.57 Å), 1 Si at 2.65 Å and 4 La (2 at 3.23 and 2 at 3.27 Å)"}, "lowest_mixture_of_other_formulas": [{"formula": "LaAlSi", "space_group": "I4_1md", "share_of_atoms": 0.75, "formation_energy_eV_per_atom": -0.745, "structure_is_from": "the Materials Project"}, {"formula": "Si", "share_of_atoms": 0.25}], "energy_above_that_mixture_meV_per_atom": 75}, "measured": ["Measured on LaAlSi2 (P-3m1): volume 21.80 Å³/atom (diffraction)."], "structure": {"cell": {"a": 13.887, "b": 4.209, "c": 11.16}, "sites": [["La", "4c", 0.0563, 0.25, 0.2433], ["La", "4c", 0.3019, 0.25, 0.4637], ["Al", "4c", 0.0598, 0.25, 0.5551], ["Al", "4c", 0.3117, 0.25, 0.167], ["Si", "4c", 0.0234, 0.25, 0.96], ["Si", "4c", 0.1075, 0.25, 0.7746], ["Si", "4c", 0.2782, 0.25, 0.7455], ["Si", "4c", 0.3745, 0.25, 0.951]], "relaxed_in": "r²SCAN", "before_relaxation": {"source": "a calculated one from the Alexandria database", "space_group": "Pnma", "cell": {"a": 13.908, "b": 4.183, "c": 11.194}, "sites": [["La", "4c", 0.0547, 0.25, 0.2422], ["La", "4c", 0.3015, 0.25, 0.4628], ["Al", "4c", 0.0602, 0.25, 0.5541], ["Al", "4c", 0.3073, 0.25, 0.1627], ["Si", "4c", 0.0231, 0.25, 0.9577], ["Si", "4c", 0.1099, 0.25, 0.7742], ["Si", "4c", 0.2818, 0.25, 0.7442], ["Si", "4c", 0.373, 0.25, 0.9449]]}}, "notes_on_the_results": {"notes": ["DFT reaches this structure both by itself and after a learned potential has taken the relaxation's first steps. No distortion of lower symmetry was looked for, except any that an order of spins or orbitals brings, so the crystal may be unstable against one.", "The crystal lies 80 meV per atom above another structure of this formula, a measured one (COD 7222181) in space group P-3m1. That structure has a formation energy of −0.564 eV per atom and 21.7 Å³ per atom, and is listed with 8 atoms in its primitive cell. On its own mesh of k-points, that structure's gap is zero in r²SCAN.", "No lower state came from starting with parallel or opposed spins."]}, "run_times": {"relaxation_and_ground_state": ["The learned potential PET-MAD, first guess at the structure, which DFT may not use (32 atoms): 14 s on 4 vCPUs (AMD EPYC).", "r²SCAN single point, 12 runs: from 15 s (32 atoms, 60 k-points, spin-polarised, light settings) to 55 s (64 atoms, 36 k-points, spin-polarised, light settings) on 16 vCPUs, summing to 6.6 min.", "r²SCAN relaxation, 2 runs (32 atoms): 12 s (24 k-points, 5 steps) and 85 s (72 k-points, 6 steps) on 16 vCPUs.", "r²SCAN single point with band energies (32 atoms, 84 k-points, bands at 85 k-points): 1.9 min on 16 vCPUs (Intel Xeon).", "Together these used 2.7 vCPU-hours."]}}